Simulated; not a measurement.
{"material": "CuAl₂ on SiGe(001)", "family": "metallic compounds on silicon and germanium", "design": {"semiconductor": "SiGe", "face": "(001)", "contact": "CuAl2"}, "name": "CuAl₂ on SiGe(001)", "semiconductor": "SiGe", "semiconductor_face": "(001)", "contact": "CuAl2", "contact_structure": "relaxed from COD 9012196", "contact_space_group": "I4/mcm", "spin": "none, so any magnetic order is left out", "terminating_element": null, "segregated_element": null, "method": "Periodic cells of alternating semiconductor and contact, each with two interfaces and its own orientation of the contact, which takes the strain. The learned potential PET-MAD chose each cell's endings and arrangement. Our DFT code then relaxed all but the semiconductor's middle in r²SCAN (PAW, 480 eV). A barrier joins r²SCAN's Fermi level to the bulk's HSE06 band edges through the electrostatic potential in that middle, with spin–orbit coupling in the valence edge. It and the interface energy are means of the cell's two interfaces. The interface energy is against the bulk semiconductor and the strained contact, whose strain energy is the learned potential's, at the chemical potentials given, which are in the middle of any range that is left free, and against the pure element for any added atoms. That with no reservoir has each cell at the potentials that favour it least, of those that the two crystals allow. A relaxation has settled once its forces are under 0.12 eV/Å and the next step promises under 0.03 eV, or once they are under 0.35 eV/Å and two steps have gained under 0.03 eV.", "check_against_measurements": {"summary": "This method failed its comparison with measurements on such contacts. Against published barriers of 12 compound contacts on Si and Ge, half of them sputtered nitrides and most with one reading, it was 0.30 eV off (root mean square). The difference between two contacts was 0.36 eV off, which is worse than the 0.26 eV of predicting none, and had the right sign in only 7 of 18 pairs that differ by 0.2 eV or more. Three of the nitrides, including the worst miss, had an amorphous layer at the interface, which the calculation lacks, but it fails without them too. SiGe and interface energies are unchecked. So these values are this method's, and aren't known to be a real contact's.", "properties": {}}, "notes": ["every interface is clean and at 0 K; the search lets the outer 3 to 4 Å of each crystal mix, which for a reactive metal can take up most or all of the contact, as that may be only 11 Å thick", "the search is short and can miss the lowest arrangement, and the barriers have no image lowering or band bending", "the k-mesh is shifted to leave out the zone's centre, so states at a band's very edge aren't sampled; a negative barrier means that the Fermi level lies in the band, and its size is rough", "VASP supplied the band edges' small steps from the k-mesh to the true extrema, and the spin–orbit shift", "SiGe is an ordered crystal, which stands for the alloy with equal parts"], "electron_barrier_eV": 0.72, "hole_barrier_eV": 0.31, "hse06_band_gap_eV": 1.03, "interface_energy_J_per_m2": 0.96, "interface_energy_with_no_reservoir_J_per_m2": 1.02, "values_are": "means over the cells", "cells_without_a_result": 0, "barrier_standard_error_eV": 0.1, "barrier_standard_error_is": "from the 0.14 eV by which such a contact's cells usually scatter", "chemical_potentials_against_the_elements_eV": {"Si": 0.01, "Ge": 0.01, "Cu": -0.25, "Al": -0.12}, "cells": [{"contact_face": "(101)", "contact_strains_percent": [2.1, -2.0], "area_angstrom2": 92.2, "formula": "Al64Cu32Ge60Si54", "electron_barrier_eV": 0.77, "hole_barrier_eV": 0.26, "interface_energy_J_per_m2": 0.98, "rough_electron_barriers_at_the_semiconductors_upper_and_lower_faces_from_the_field_in_its_middle_eV": [0.7, 0.85], "k_mesh": [4, 2, 1], "largest_force_eV_per_angstrom": 0.073, "relaxation_settled": true, "thickest_mixed_layer_angstrom": 0.0, "contact_atoms": 96, "contact_atoms_over_3.6_angstrom_from_the_semiconductors": 72, "structure_from_the_learned_potential": {"lattice_angstrom": [[7.841, 0.0, 0.0], [0.0, 11.762, 0.0], [-1.941, 0.52, 42.32]], "species": ["Al", "Al", "Al", "Al", "Cu", "Cu", "Cu", "Cu", "Al", "Al", "Al", "Al", "Al", "Al", "Al", "Al", "Cu", "Cu", "Cu", "Al", "Cu", "Al", "Al", "Al", "Ge", "Ge", "Ge", "Ge", "Ge", "Ge", "Si", "Si", "Si", "Si", "Si", "Si", "Ge", "Ge", "Ge", "Ge", "Ge", "Ge", "Si", "Si", "Si", "Si", "Si", "Si", "Ge", "Ge", "Ge", "Ge", "Ge", "Ge", "Si", "Si", "Si", "Si", "Si", "Si", "Ge", "Ge", "Ge", "Ge", "Ge", "Ge", "Si", "Si", "Si", "Si", "Si", "Si", "Ge", "Ge", "Ge", "Ge", "Ge", "Ge", "Si", "Si", "Si", "Si", "Si", "Si", "Ge", "Ge", "Ge", "Ge", "Ge", "Ge", "Si", "Si", "Si", "Si", "Si", "Si", "Ge", "Ge", "Ge", "Ge", "Ge", "Ge", "Si", "Si", "Si", "Si", "Si", "Si", "Ge", "Ge", "Ge", "Ge", "Ge", "Ge", "Si", "Si", "Si", "Si", "Si", "Si", "Ge", "Ge", "Ge", "Ge", "Ge", "Ge", "Si", "Si", "Si", "Si", "Si", "Si", "Ge", "Ge", "Ge", "Ge", "Ge", "Ge", "Al", "Al", "Al", "Al", "Al", "Cu", "Cu", "Al", "Cu", "Cu", "Al", "Al", "Al", "Al", "Al", "Al", "Cu", "Cu", "Cu", "Cu", "Al", "Al", "Al", "Al", "Al", "Al", "Al", "Al", "Cu", "Cu", "Cu", "Cu", "Al", "Al", "Al", "Al", "Al", "Al", "Al", "Al", "Cu", "Cu", "Cu", "Cu", "Al", "Al", "Al", "Al", "Al", "Al", "Al", "Al", "Cu", "Cu", "Cu", "Cu", "Al", "Al", "Al", "Al", "Al", "Al", "Al", "Al", "Cu", "Cu", "Cu", "Cu", "Al", "Al", "Al", "Al"], "cartesian_positions_angstrom": [[5.851, 7.985, -17.657], [1.834, 5.071, -17.567], [5.83, 2.1, -17.578], [1.93, 10.883, -17.547], [3.448, 2.976, -17.217], [7.379, 0.077, -17.199], [3.44, 8.826, -17.142], [7.304, 5.968, -17.081], [1.06, 7.882, -16.985], [4.982, 4.915, -16.928], [4.963, 10.776, -16.914], [1.073, 2.038, -16.881], [7.336, 9.763, -15.826], [3.413, 0.929, -15.732], [7.361, 3.868, -15.711], [3.352, 6.767, -15.697], [5.117, 8.628, -15.38], [1.117, -0.007, -15.314], [5.042, 2.896, -15.297], [2.512, 3.947, -15.22], [1.049, 6.02, -15.156], [6.18, 0.71, -15.126], [2.182, 9.539, -15.055], [6.147, 6.372, -14.796], [5.838, 4.186, -13.363], [1.964, 7.704, -13.366], [1.947, 0.648, -13.145], [5.859, 8.563, -13.108], [5.934, 11.203, -13.01], [1.974, 3.236, -12.961], [0.037, 7.922, -11.913], [7.766, 3.878, -11.89], [3.872, 7.872, -11.86], [3.906, 11.765, -11.82], [3.976, 3.885, -11.806], [0.044, 11.771, -11.729], [7.824, 5.9, -10.542], [3.925, 5.894, -10.465], [3.822, 9.805, -10.408], [4.02, 1.946, -10.384], [7.763, 1.988, -10.376], [0.098, 9.796, -10.375], [1.938, 5.904, -9.093], [5.873, 9.798, -9.09], [1.969, 1.979, -9.074], [5.893, 5.887, -9.078], [5.888, 1.948, -8.926], [1.967, 9.799, -8.928], [1.959, 3.942, -7.676], [5.883, 7.845, -7.671], [5.884, 3.953, -7.623], [1.961, 0.04, -7.622], [5.883, 11.719, -7.614], [1.959, 7.812, -7.612], [3.92, 0.0, -6.235], [3.91, 3.933, -6.253], [3.932, 7.832, -6.249], [0.002, -0.001, -6.234], [0.011, 3.929, -6.25], [-0.012, 7.836, -6.246], [3.921, 1.96, -4.852], [3.921, 5.881, -4.852], [3.921, 9.802, -4.852], [0.0, 1.96, -4.852], [0.0, 5.881, -4.852], [0.0, 9.802, -4.852], [5.881, 9.802, -3.465], [5.881, 1.96, -3.465], [5.881, 5.881, -3.465], [1.96, 9.802, -3.465], [1.96, 1.96, -3.465], [1.96, 5.881, -3.465], [5.881, 0.0, -2.079], [5.881, 3.921, -2.079], [5.881, 7.841, -2.079], [1.96, 0.0, -2.079], [1.96, 3.921, -2.079], [1.96, 7.841, -2.079], [0.0, 7.841, -0.693], [0.0, 0.0, -0.693], [0.0, 3.921, -0.693], [3.921, 7.841, -0.693], [3.921, 0.0, -0.693], [3.921, 3.921, -0.693], [0.0, 9.802, 0.693], [0.0, 1.96, 0.693], [0.0, 5.881, 0.693], [3.921, 9.802, 0.693], [3.921, 1.96, 0.693], [3.921, 5.881, 0.693], [1.96, 5.881, 2.079], [1.96, 9.802, 2.079], [1.96, 1.96, 2.079], [5.881, 5.881, 2.079], [5.881, 9.802, 2.079], [5.881, 1.96, 2.079], [1.96, 7.841, 3.465], [1.96, 0.0, 3.465], [1.96, 3.921, 3.465], [5.881, 7.841, 3.465], [5.881, 0.0, 3.465], [5.881, 3.921, 3.465], [3.921, 3.921, 4.852], [3.921, 7.841, 4.852], [3.921, 0.0, 4.852], [7.841, 3.921, 4.852], [7.841, 7.841, 4.852], [7.841, 0.0, 4.852], [3.917, 5.884, 6.235], [3.921, 9.802, 6.26], [3.919, 1.953, 6.24], [7.853, 5.881, 6.239], [7.848, 9.803, 6.245], [7.824, 1.956, 6.245], [5.882, 5.872, 7.607], [1.952, 1.96, 7.614], [1.968, 5.896, 7.644], [5.895, 9.798, 7.645], [5.865, 1.938, 7.655], [1.953, 9.805, 7.66], [5.939, 7.816, 9.007], [1.931, 3.91, 9.0], [5.849, 3.926, 9.006], [1.934, 0.026, 9.036], [1.998, 7.846, 9.069], [5.86, 11.736, 9.073], [7.808, 3.907, 10.379], [4.012, 7.861, 10.418], [3.878, 3.923, 10.416], [3.868, 11.741, 10.454], [0.022, 7.787, 10.469], [7.833, 0.021, 10.49], [3.912, 5.873, 11.768], [0.121, 9.789, 11.793], [3.916, 1.981, 11.788], [7.654, 2.009, 11.836], [0.053, 5.78, 11.869], [3.983, 9.802, 11.917], [1.908, 2.086, 13.377], [5.889, 10.774, 13.449], [5.953, 5.339, 13.452], [2.418, 8.659, 13.588], [5.593, 2.369, 13.708], [7.763, 3.548, 13.755], [3.81, 0.482, 13.784], [1.661, 5.556, 13.843], [3.857, 6.568, 13.969], [7.829, 9.364, 14.035], [1.53, 11.368, 14.397], [5.558, 8.372, 14.476], [4.027, 4.325, 15.264], [0.172, 7.25, 15.392], [7.78, 1.571, 15.384], [3.934, 10.327, 15.476], [1.622, 3.528, 15.488], [5.502, 0.577, 15.541], [5.523, 6.348, 15.741], [1.587, 9.384, 15.831], [7.083, 4.416, 16.006], [3.138, 1.516, 15.989], [7.039, 10.313, 16.154], [3.144, 7.363, 16.169], [5.488, 2.571, 17.213], [1.609, 11.438, 17.299], [5.512, 8.401, 17.335], [1.554, 5.462, 17.241], [7.068, 6.414, 17.613], [3.121, 3.512, 17.501], [7.026, 0.597, 17.558], [3.149, 9.4, 17.667], [4.688, 5.488, 17.927], [0.782, 2.589, 17.844], [4.697, 11.431, 17.905], [0.768, 8.435, 17.987], [7.07, 4.408, 19.131], [3.115, 1.52, 19.098], [7.045, 10.348, 19.123], [3.15, 7.366, 19.163], [0.777, 6.42, 19.488], [4.676, 3.502, 19.443], [0.755, 0.588, 19.462], [4.7, 9.398, 19.504], [6.263, 7.364, 19.84], [2.334, 4.429, 19.782], [6.239, 1.517, 19.784], [2.331, 10.339, 19.847], [0.751, 2.597, 21.001], [4.694, 11.43, 21.008], [0.773, 8.46, 20.997], [4.668, 5.514, 21.004], [2.317, 6.452, 21.362], [6.227, 3.522, 21.347], [2.319, 0.593, 21.343], [6.253, 9.404, 21.348], [7.783, 5.531, 21.699], [3.875, 2.587, 21.673], [7.798, 11.427, 21.697], [3.881, 8.473, 21.713], [2.3, 4.435, 22.868], [6.227, 1.531, 22.897], [2.303, 10.334, 22.896], [6.211, 7.381, 22.895], [3.873, 6.442, 23.239], [7.782, 3.526, 23.233], [3.872, 0.575, 23.232], [7.823, 9.39, 23.208], [1.517, 7.385, 23.57], [5.447, 4.492, 23.575], [1.518, 1.52, 23.551], [5.492, 10.39, 23.531]]}, "structure_relaxed_in_r2scan": {"lattice_angstrom": [[7.841, 0.0, 0.0], [0.0, 11.762, 0.0], [-1.947, 0.525, 42.306]], "species": ["Al", "Al", "Al", "Al", "Cu", "Cu", "Cu", "Cu", "Al", "Al", "Al", "Al", "Al", "Al", "Al", "Al", "Cu", "Cu", "Cu", "Al", "Cu", "Al", "Al", "Al", "Ge", "Ge", "Ge", "Ge", "Ge", "Ge", "Si", "Si", "Si", "Si", "Si", "Si", "Ge", "Ge", "Ge", "Ge", "Ge", "Ge", "Si", "Si", "Si", "Si", "Si", "Si", "Ge", "Ge", "Ge", "Ge", "Ge", "Ge", "Si", "Si", "Si", "Si", "Si", "Si", "Ge", "Ge", "Ge", "Ge", "Ge", "Ge", "Si", "Si", "Si", "Si", "Si", "Si", "Ge", "Ge", "Ge", "Ge", "Ge", "Ge", "Si", "Si", "Si", "Si", "Si", "Si", "Ge", "Ge", "Ge", "Ge", "Ge", "Ge", "Si", "Si", "Si", "Si", "Si", "Si", "Ge", "Ge", "Ge", "Ge", "Ge", "Ge", "Si", "Si", "Si", "Si", "Si", "Si", "Ge", "Ge", "Ge", "Ge", "Ge", "Ge", "Si", "Si", "Si", "Si", "Si", "Si", "Ge", "Ge", "Ge", "Ge", "Ge", "Ge", "Si", "Si", "Si", "Si", "Si", "Si", "Ge", "Ge", "Ge", "Ge", "Ge", "Ge", "Al", "Al", "Al", "Al", "Al", "Cu", "Cu", "Al", "Cu", "Cu", "Al", "Al", "Al", "Al", "Al", "Al", "Cu", "Cu", "Cu", "Cu", "Al", "Al", "Al", "Al", "Al", "Al", "Al", "Al", "Cu", "Cu", "Cu", "Cu", "Al", "Al", "Al", "Al", "Al", "Al", "Al", "Al", "Cu", "Cu", "Cu", "Cu", "Al", "Al", "Al", "Al", "Al", "Al", "Al", "Al", "Cu", "Cu", "Cu", "Cu", "Al", "Al", "Al", "Al", "Al", "Al", "Al", "Al", "Cu", "Cu", "Cu", "Cu", "Al", "Al", "Al", "Al"], "cartesian_positions_angstrom": [[5.84, 7.963, -17.621], [1.831, 5.058, -17.511], [5.828, 2.087, -17.563], [1.926, 10.881, -17.526], [3.457, 2.991, -17.218], [7.379, 0.094, -17.196], [3.435, 8.833, -17.15], [7.308, 5.983, -17.1], [1.032, 7.9, -16.989], [4.971, 4.934, -16.938], [4.958, 10.782, -16.911], [1.077, 2.044, -16.887], [7.341, 9.794, -15.833], [3.429, 0.952, -15.754], [7.371, 3.893, -15.755], [3.358, 6.781, -15.721], [5.113, 8.659, -15.372], [1.146, 0.005, -15.327], [5.067, 2.916, -15.323], [2.508, 3.938, -15.198], [1.062, 6.034, -15.179], [6.166, 0.695, -15.12], [2.181, 9.532, -15.065], [6.16, 6.374, -14.821], [5.842, 4.188, -13.366], [1.939, 7.711, -13.367], [1.939, 0.65, -13.131], [5.864, 8.576, -13.093], [5.916, 11.21, -12.993], [1.972, 3.232, -12.94], [0.031, 7.911, -11.884], [7.761, 3.873, -11.872], [3.86, 7.865, -11.866], [3.892, 11.763, -11.802], [3.976, 3.887, -11.793], [0.036, 11.764, -11.721], [7.822, 5.892, -10.523], [3.928, 5.896, -10.462], [3.819, 9.797, -10.411], [4.021, 1.945, -10.38], [7.761, 1.979, -10.372], [0.091, 9.792, -10.369], [1.942, 5.899, -9.086], [5.868, 9.8, -9.085], [1.969, 1.977, -9.073], [5.888, 5.879, -9.068], [5.887, 1.942, -8.918], [1.966, 9.793, -8.924], [1.959, 3.935, -7.672], [5.882, 7.843, -7.671], [5.881, 3.947, -7.62], [1.962, 0.038, -7.626], [5.883, 11.716, -7.611], [1.959, 7.809, -7.612], [3.919, -0.0, -6.235], [3.91, 3.932, -6.25], [3.932, 7.832, -6.247], [0.004, -0.003, -6.234], [0.009, 3.927, -6.249], [-0.012, 7.837, -6.246], [3.921, 1.96, -4.852], [3.921, 5.881, -4.852], [3.921, 9.802, -4.852], [0.0, 1.96, -4.852], [0.0, 5.881, -4.852], [0.0, 9.802, -4.852], [5.881, 9.802, -3.465], [5.881, 1.96, -3.465], [5.881, 5.881, -3.465], [1.96, 9.802, -3.465], [1.96, 1.96, -3.465], [1.96, 5.881, -3.465], [5.881, 0.0, -2.079], [5.881, 3.921, -2.079], [5.881, 7.841, -2.079], [1.96, 0.0, -2.079], [1.96, 3.921, -2.079], [1.96, 7.841, -2.079], [0.0, 7.841, -0.693], [0.0, 0.0, -0.693], [0.0, 3.921, -0.693], [3.921, 7.841, -0.693], [3.921, 0.0, -0.693], [3.921, 3.921, -0.693], [0.0, 9.802, 0.693], [0.0, 1.96, 0.693], [0.0, 5.881, 0.693], [3.921, 9.802, 0.693], [3.921, 1.96, 0.693], [3.921, 5.881, 0.693], [1.96, 5.881, 2.079], [1.96, 9.802, 2.079], [1.96, 1.96, 2.079], [5.881, 5.881, 2.079], [5.881, 9.802, 2.079], [5.881, 1.96, 2.079], [1.96, 7.841, 3.465], [1.96, 0.0, 3.465], [1.96, 3.921, 3.465], [5.881, 7.841, 3.465], [5.881, 0.0, 3.465], [5.881, 3.921, 3.465], [3.921, 3.921, 4.852], [3.921, 7.841, 4.852], [3.921, 0.0, 4.852], [7.841, 3.921, 4.852], [7.841, 7.841, 4.852], [7.841, 0.0, 4.852], [3.912, 5.884, 6.237], [3.918, 9.802, 6.26], [3.917, 1.953, 6.238], [7.848, 5.878, 6.244], [7.846, 9.803, 6.242], [7.819, 1.961, 6.243], [5.874, 5.865, 7.612], [1.948, 1.969, 7.608], [1.965, 5.891, 7.648], [5.896, 9.801, 7.64], [5.861, 1.94, 7.652], [1.947, 9.804, 7.658], [5.937, 7.818, 8.993], [1.929, 3.91, 9.009], [5.841, 3.919, 9.013], [1.926, 0.034, 9.013], [1.994, 7.844, 9.066], [5.859, 11.739, 9.066], [7.802, 3.904, 10.384], [4.016, 7.888, 10.404], [3.871, 3.928, 10.43], [3.856, 11.747, 10.424], [0.01, 7.776, 10.46], [7.837, 0.02, 10.475], [3.975, 5.908, 11.766], [0.15, 9.782, 11.787], [3.918, 1.962, 11.8], [7.64, 2.001, 11.844], [0.033, 5.777, 11.874], [3.944, 9.821, 11.89], [1.891, 2.052, 13.402], [5.878, 10.749, 13.448], [5.947, 5.316, 13.475], [2.432, 8.65, 13.599], [5.603, 2.374, 13.724], [7.77, 3.556, 13.752], [3.806, 0.48, 13.791], [1.637, 5.562, 13.891], [3.839, 6.554, 13.976], [7.833, 9.357, 14.031], [1.53, 11.347, 14.413], [5.532, 8.362, 14.456], [4.01, 4.356, 15.289], [0.161, 7.263, 15.39], [7.786, 1.587, 15.419], [3.963, 10.33, 15.484], [1.63, 3.509, 15.497], [5.511, 0.587, 15.541], [5.526, 6.35, 15.733], [1.592, 9.376, 15.838], [7.095, 4.436, 15.998], [3.14, 1.51, 16.019], [7.016, 10.328, 16.138], [3.139, 7.359, 16.165], [5.528, 2.597, 17.188], [1.612, 11.442, 17.294], [5.524, 8.419, 17.318], [1.574, 5.475, 17.234], [7.075, 6.425, 17.603], [3.126, 3.526, 17.516], [7.037, 0.599, 17.573], [3.152, 9.404, 17.672], [4.696, 5.486, 17.914], [0.788, 2.595, 17.856], [4.716, 11.415, 17.89], [0.778, 8.417, 17.975], [7.073, 4.423, 19.121], [3.138, 1.504, 19.089], [7.058, 10.354, 19.121], [3.159, 7.379, 19.164], [0.79, 6.425, 19.483], [4.689, 3.504, 19.434], [0.769, 0.58, 19.464], [4.715, 9.399, 19.501], [6.262, 7.38, 19.81], [2.315, 4.426, 19.787], [6.228, 1.519, 19.784], [2.333, 10.346, 19.839], [0.759, 2.589, 20.994], [4.706, 11.433, 21.007], [0.78, 8.46, 20.992], [4.704, 5.535, 20.986], [2.318, 6.47, 21.364], [6.231, 3.541, 21.348], [2.32, 0.598, 21.351], [6.254, 9.422, 21.351], [7.773, 5.542, 21.684], [3.878, 2.579, 21.645], [7.794, 11.436, 21.69], [3.878, 8.475, 21.7], [2.305, 4.442, 22.847], [6.233, 1.552, 22.89], [2.315, 10.346, 22.903], [6.232, 7.394, 22.892], [3.88, 6.443, 23.212], [7.796, 3.54, 23.217], [3.879, 0.59, 23.223], [7.823, 9.408, 23.194], [1.476, 7.369, 23.572], [5.442, 4.497, 23.568], [1.501, 1.53, 23.544], [5.454, 10.386, 23.53]]}}, {"contact_face": "(001)", "contact_strains_percent": [3.4, 3.2], "area_angstrom2": 76.9, "formula": "Al48Cu20Ge45Si40", "electron_barrier_eV": 0.67, "hole_barrier_eV": 0.37, "interface_energy_J_per_m2": 0.95, "k_mesh": [4, 4, 1], "largest_force_eV_per_angstrom": 0.042, "relaxation_settled": true, "thickest_mixed_layer_angstrom": 0.0, "contact_atoms": 68, "contact_atoms_over_3.6_angstrom_from_the_semiconductors": 47, "structure_from_the_learned_potential": {"lattice_angstrom": [[3.921, 7.841, 0.0], [-7.841, 3.921, 0.0], [1.967, -3.936, 37.732]], "species": ["Al", "Al", "Al", "Al", "Al", "Al", "Al", "Al", "Cu", "Cu", "Cu", "Cu", "Al", "Al", "Al", "Al", "Al", "Al", "Al", "Al", "Ge", "Ge", "Ge", "Ge", "Ge", "Si", "Si", "Si", "Si", "Si", "Ge", "Ge", "Ge", "Ge", "Ge", "Si", "Si", "Si", "Si", "Si", "Ge", "Ge", "Ge", "Ge", "Ge", "Si", "Si", "Si", "Si", "Si", "Ge", "Ge", "Ge", "Ge", "Ge", "Si", "Si", "Si", "Si", "Si", "Ge", "Ge", "Ge", "Ge", "Ge", "Si", "Si", "Si", "Si", "Si", "Ge", "Ge", "Ge", "Ge", "Ge", "Si", "Si", "Si", "Si", "Si", "Ge", "Ge", "Ge", "Ge", "Ge", "Si", "Si", "Si", "Si", "Si", "Ge", "Ge", "Ge", "Ge", "Ge", "Si", "Si", "Si", "Si", "Si", "Ge", "Ge", "Ge", "Ge", "Ge", "Al", "Al", "Al", "Al", "Al", "Al", "Al", "Al", "Cu", "Cu", "Cu", "Cu", "Al", "Al", "Al", "Al", "Al", "Al", "Al", "Al", "Cu", "Cu", "Cu", "Cu", "Al", "Al", "Al", "Al", "Al", "Al", "Al", "Al", "Cu", "Cu", "Cu", "Cu", "Al", "Al", "Al", "Al", "Al", "Al", "Al", "Al", "Cu", "Cu", "Cu", "Cu"], "cartesian_positions_angstrom": [[-3.714, 10.203, -14.767], [-4.17, 5.478, -14.769], [0.315, 1.685, -14.651], [-4.272, 2.232, -14.651], [-1.706, 4.212, -14.511], [1.658, 7.543, -14.504], [-1.592, 7.626, -14.523], [1.55, 4.138, -14.528], [-5.898, 3.922, -13.475], [-3.944, 7.844, -13.503], [-1.979, 1.956, -13.341], [-0.023, 5.879, -13.123], [-2.575, 5.988, -12.521], [2.529, 5.77, -12.514], [-2.323, 9.542, -12.471], [-5.567, 6.155, -12.474], [-3.706, 3.589, -12.318], [-0.25, 0.319, -12.318], [-0.22, 3.554, -12.215], [0.172, 8.212, -12.212], [-0.008, 5.888, -10.651], [0.003, 1.859, -10.368], [-3.927, 2.064, -10.359], [-3.94, 6.563, -10.342], [-3.897, 9.131, -10.342], [1.909, 5.822, -9.125], [-1.914, 5.95, -9.114], [-5.879, 5.909, -9.0], [-1.963, 9.78, -8.991], [-1.961, 1.967, -9.009], [1.971, 7.804, -7.682], [-1.969, 3.965, -7.679], [-5.881, 3.925, -7.635], [1.904, 3.937, -7.605], [-1.904, 7.833, -7.598], [0.042, 7.832, -6.232], [-3.913, 3.926, -6.253], [-3.922, 7.842, -6.258], [-0.008, -0.002, -6.253], [-0.041, 3.933, -6.233], [-3.921, 1.96, -4.852], [-3.921, 5.881, -4.852], [-3.921, 9.802, -4.852], [0.0, 1.96, -4.852], [0.0, 5.881, -4.852], [1.96, 5.881, -3.465], [-1.96, 1.96, -3.465], [-1.96, 5.881, -3.465], [-1.96, 9.802, -3.465], [-5.881, 5.881, -3.465], [1.96, 7.841, -2.079], [-1.96, 3.921, -2.079], [-1.96, 7.841, -2.079], [-5.881, 3.921, -2.079], [1.96, 3.921, -2.079], [-3.921, 7.841, -0.693], [0.0, 0.0, -0.693], [0.0, 3.921, -0.693], [0.0, 7.841, -0.693], [-3.921, 3.921, -0.693], [-3.921, 9.802, 0.693], [0.0, 1.96, 0.693], [0.0, 5.881, 0.693], [-3.921, 1.96, 0.693], [-3.921, 5.881, 0.693], [-1.96, 5.881, 2.079], [-1.96, 9.802, 2.079], [-5.881, 5.881, 2.079], [1.96, 5.881, 2.079], [-1.96, 1.96, 2.079], [-1.96, 7.841, 3.465], [-5.881, 3.921, 3.465], [1.96, 3.921, 3.465], [1.96, 7.841, 3.465], [-1.96, 3.921, 3.465], [0.0, 3.921, 4.852], [0.0, 7.841, 4.852], [-3.921, 3.921, 4.852], [-3.921, 7.841, 4.852], [0.0, 0.0, 4.852], [-0.006, 5.89, 6.247], [-3.913, 1.948, 6.248], [-3.929, 5.876, 6.249], [-3.92, 9.8, 6.222], [0.006, 1.963, 6.249], [1.975, 5.916, 7.611], [-1.974, 9.76, 7.612], [-1.971, 5.884, 7.644], [-5.883, 5.876, 7.66], [-1.951, 1.947, 7.648], [1.972, 3.976, 8.997], [-5.892, 3.855, 9.0], [-1.959, 3.915, 9.027], [-2.003, 7.83, 9.059], [2.002, 7.837, 9.064], [0.022, 3.915, 10.391], [-3.94, 3.911, 10.393], [-0.004, 7.832, 10.38], [-3.977, 7.882, 10.503], [-3.865, 11.701, 10.51], [0.673, 1.968, 11.723], [-4.594, 5.859, 11.724], [-0.124, 5.885, 11.744], [-3.806, 1.936, 11.745], [-3.921, 9.787, 12.046], [1.601, 5.996, 13.576], [-1.616, 9.642, 13.574], [-1.7, 6.094, 13.668], [-2.235, 1.706, 13.665], [-4.236, 4.282, 13.881], [0.302, 3.517, 13.883], [0.181, 0.57, 13.934], [-4.121, 7.232, 13.942], [-3.929, 9.78, 14.554], [-0.007, 7.821, 14.656], [-1.968, 3.899, 14.815], [-5.89, 5.855, 15.03], [-6.098, 3.504, 16.017], [-5.689, 8.211, 16.02], [2.252, 7.522, 15.843], [-2.265, 8.116, 15.844], [-3.646, 2.274, 15.965], [-0.294, 5.527, 15.968], [-0.389, 2.145, 16.192], [-3.546, 5.652, 16.192], [-1.969, 3.896, 17.2], [-3.932, 9.772, 17.06], [-0.011, 7.819, 17.111], [-5.894, 5.852, 17.381], [-2.239, 1.572, 18.352], [-4.199, 7.471, 18.427], [-7.594, 4.244, 18.422], [-1.708, 6.229, 18.354], [0.378, 3.672, 18.476], [-1.626, 9.499, 18.28], [1.61, 6.14, 18.28], [-4.315, 4.124, 18.474], [-0.012, 7.817, 19.491], [-5.894, 5.858, 19.727], [-1.973, 3.898, 19.542], [-3.933, 9.779, 19.513], [-0.244, 5.492, 20.691], [-6.168, 3.546, 20.824], [-5.622, 8.177, 20.827], [-3.706, 2.31, 20.687], [2.32, 7.556, 20.68], [-3.585, 5.604, 20.815], [-0.357, 2.201, 20.821], [-2.338, 8.087, 20.682], [-1.976, 3.9, 21.872], [-3.934, 9.78, 21.924], [-0.012, 7.822, 21.858], [-5.898, 5.863, 22.134]]}, "structure_relaxed_in_r2scan": {"lattice_angstrom": [[3.921, 7.841, 0.0], [-7.841, 3.921, 0.0], [1.97, -3.94, 37.735]], "species": ["Al", "Al", "Al", "Al", "Al", "Al", "Al", "Al", "Cu", "Cu", "Cu", "Cu", "Al", "Al", "Al", "Al", "Al", "Al", "Al", "Al", "Ge", "Ge", "Ge", "Ge", "Ge", "Si", "Si", "Si", "Si", "Si", "Ge", "Ge", "Ge", "Ge", "Ge", "Si", "Si", "Si", "Si", "Si", "Ge", "Ge", "Ge", "Ge", "Ge", "Si", "Si", "Si", "Si", "Si", "Ge", "Ge", "Ge", "Ge", "Ge", "Si", "Si", "Si", "Si", "Si", "Ge", "Ge", "Ge", "Ge", "Ge", "Si", "Si", "Si", "Si", "Si", "Ge", "Ge", "Ge", "Ge", "Ge", "Si", "Si", "Si", "Si", "Si", "Ge", "Ge", "Ge", "Ge", "Ge", "Si", "Si", "Si", "Si", "Si", "Ge", "Ge", "Ge", "Ge", "Ge", "Si", "Si", "Si", "Si", "Si", "Ge", "Ge", "Ge", "Ge", "Ge", "Al", "Al", "Al", "Al", "Al", "Al", "Al", "Al", "Cu", "Cu", "Cu", "Cu", "Al", "Al", "Al", "Al", "Al", "Al", "Al", "Al", "Cu", "Cu", "Cu", "Cu", "Al", "Al", "Al", "Al", "Al", "Al", "Al", "Al", "Cu", "Cu", "Cu", "Cu", "Al", "Al", "Al", "Al", "Al", "Al", "Al", "Al", "Cu", "Cu", "Cu", "Cu"], "cartesian_positions_angstrom": [[-3.709, 10.207, -14.738], [-4.178, 5.476, -14.738], [0.319, 1.704, -14.636], [-4.283, 2.216, -14.636], [-1.724, 4.226, -14.553], [1.676, 7.534, -14.553], [-1.606, 7.628, -14.557], [1.557, 4.137, -14.559], [-5.902, 3.922, -13.463], [-3.947, 7.843, -13.53], [-1.981, 1.959, -13.372], [-0.025, 5.881, -13.129], [-2.59, 5.988, -12.531], [2.544, 5.775, -12.526], [-2.321, 9.514, -12.466], [-5.564, 6.172, -12.463], [-3.694, 3.572, -12.311], [-0.268, 0.346, -12.31], [-0.261, 3.528, -12.257], [0.22, 8.234, -12.252], [-0.003, 5.886, -10.64], [0.015, 1.876, -10.357], [-3.94, 2.046, -10.351], [-3.959, 6.555, -10.308], [-3.876, 9.13, -10.307], [1.929, 5.823, -9.097], [-1.929, 5.941, -9.09], [-5.887, 5.909, -8.964], [-1.954, 9.774, -8.955], [-1.961, 1.964, -9.004], [1.975, 7.81, -7.673], [-1.974, 3.954, -7.669], [-5.881, 3.923, -7.615], [1.913, 3.94, -7.59], [-1.912, 7.823, -7.584], [0.045, 7.83, -6.227], [-3.914, 3.924, -6.244], [-3.921, 7.841, -6.245], [-0.007, -0.003, -6.245], [-0.042, 3.932, -6.228], [-3.921, 1.96, -4.852], [-3.921, 5.881, -4.852], [-3.921, 9.802, -4.852], [0.0, 1.96, -4.852], [0.0, 5.881, -4.852], [1.96, 5.881, -3.465], [-1.96, 1.96, -3.465], [-1.96, 5.881, -3.465], [-1.96, 9.802, -3.465], [-5.881, 5.881, -3.465], [1.96, 7.841, -2.079], [-1.96, 3.921, -2.079], [-1.96, 7.841, -2.079], [-5.881, 3.921, -2.079], [1.96, 3.921, -2.079], [-3.921, 7.841, -0.693], [0.0, 0.0, -0.693], [0.0, 3.921, -0.693], [0.0, 7.841, -0.693], [-3.921, 3.921, -0.693], [-3.921, 9.802, 0.693], [0.0, 1.96, 0.693], [0.0, 5.881, 0.693], [-3.921, 1.96, 0.693], [-3.921, 5.881, 0.693], [-1.96, 5.881, 2.079], [-1.96, 9.802, 2.079], [-5.881, 5.881, 2.079], [1.96, 5.881, 2.079], [-1.96, 1.96, 2.079], [-1.96, 7.841, 3.465], [-5.881, 3.921, 3.465], [1.96, 3.921, 3.465], [1.96, 7.841, 3.465], [-1.96, 3.921, 3.465], [0.0, 3.921, 4.852], [0.0, 7.841, 4.852], [-3.921, 3.921, 4.852], [-3.921, 7.841, 4.852], [0.0, 0.0, 4.852], [-0.005, 5.893, 6.243], [-3.917, 1.947, 6.243], [-3.924, 5.877, 6.244], [-3.921, 9.801, 6.219], [0.003, 1.963, 6.245], [1.973, 5.923, 7.606], [-1.974, 9.755, 7.606], [-1.967, 5.888, 7.637], [-5.881, 5.878, 7.64], [-1.956, 1.947, 7.638], [1.972, 3.972, 8.973], [-5.893, 3.863, 8.976], [-1.962, 3.917, 9.006], [-1.998, 7.831, 9.056], [1.996, 7.845, 9.059], [0.021, 3.927, 10.353], [-3.943, 3.905, 10.359], [-0.002, 7.835, 10.388], [-3.984, 7.875, 10.473], [-3.858, 11.718, 10.478], [0.671, 1.986, 11.683], [-4.594, 5.849, 11.685], [-0.123, 5.867, 11.75], [-3.806, 1.96, 11.752], [-3.92, 9.794, 12.03], [1.597, 6.062, 13.601], [-1.606, 9.581, 13.603], [-1.679, 6.122, 13.688], [-2.253, 1.678, 13.689], [-4.257, 4.272, 13.859], [0.322, 3.527, 13.86], [0.188, 0.568, 13.928], [-4.127, 7.232, 13.935], [-3.927, 9.779, 14.559], [-0.007, 7.821, 14.707], [-1.968, 3.901, 14.804], [-5.89, 5.857, 15.023], [-6.09, 3.502, 16.017], [-5.692, 8.213, 16.019], [2.254, 7.523, 15.892], [-2.271, 8.115, 15.89], [-3.666, 2.28, 15.972], [-0.27, 5.519, 15.973], [-0.405, 2.151, 16.15], [-3.535, 5.646, 16.151], [-1.97, 3.899, 17.195], [-3.93, 9.778, 17.07], [-0.01, 7.82, 17.152], [-5.893, 5.858, 17.375], [-2.216, 1.576, 18.362], [-4.193, 7.474, 18.401], [-7.592, 4.244, 18.402], [-1.726, 6.224, 18.361], [0.367, 3.664, 18.436], [-1.624, 9.528, 18.275], [1.604, 6.112, 18.275], [-4.309, 4.135, 18.435], [-0.012, 7.82, 19.509], [-5.893, 5.86, 19.712], [-1.972, 3.9, 19.525], [-3.931, 9.78, 19.522], [-0.234, 5.485, 20.717], [-6.16, 3.55, 20.84], [-5.628, 8.171, 20.838], [-3.713, 2.315, 20.716], [2.325, 7.573, 20.689], [-3.588, 5.604, 20.8], [-0.358, 2.197, 20.801], [-2.348, 8.067, 20.692], [-1.975, 3.9, 21.843], [-3.933, 9.78, 21.917], [-0.012, 7.821, 21.862], [-5.896, 5.862, 22.121]]}}], "notes_on_the_results": {"notes": ["the search could add or remove atoms at the chemical potentials given, as if from a reservoir, and the interface energy includes what that gained; had the two crystals been their only source, with pure elements left over, the same cells would give 1.02 J/m², or less if those elements reacted in turn"]}, "run_times": ["structure search with the learned potential PET-MAD, 3 runs (153 to 210 atoms): 780 to 1,157 s each on 16 vCPUs (AMD EPYC).", "r²SCAN relaxation in our DFT code, 2 runs (153 to 210 atoms): 134 to 192 s each on 16 vCPUs (AMD EPYC).", "r²SCAN single point in our DFT code (210 atoms): 1,556 s on 16 vCPUs (AMD EPYC).", "r²SCAN single point in our DFT code (153 atoms): 279 s on 16 vCPUs (Intel Xeon)."]}